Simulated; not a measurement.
{"step": "SiHF3* → SiHF2* + F*", "face": "Mo₅Si₃(110)", "about": "Part of a network of reactions for the thermal atomic layer deposition of Mo5Si3 on itself. The slab was cut from the crystal at rev-vdW-DF2's lattice (a = 9.661, c = 4.905 Å), and is 6.8 Å thick, with its lowest 39% of atoms held and Si outermost. In rev-vdW-DF2 it had the lowest surface energy of 18 endings of 3 low-index faces that aren't polar, each in its smallest cell, at chemical potentials midway between those of the film's equilibria with its two neighbouring solids. In rev-vdW-DF2's tests of this slab with Cl, CO and an adatom, a finer k-mesh than the energies' moved an energy of adsorption by up to 0.01 eV (0.7%), a wider cell (where the site was the same) by 0.010 eV (0.5%), and more held layers by 0.11 eV (5.8%), where the percentages are of those energies' mean size.", "method": "Plane-wave PAW DFT in our DFT code. rev-vdW-DF2 made the structures and vibrations, from starts that learned potentials proposed, and r²SCAN+rVV10, optB88-vdW and RPBE are single points on those structures. optB88-vdW is close kin to rev-vdW-DF2, so their agreement shows little, and RPBE has no dispersion, so it binds large fragments too weakly. A star marks what is adsorbed. Each fragment is alone in its cell on a clean face, where a film that grows is crowded and rough. Energies are electronic, with no zero-point energy unless they say so. The slab is Mo30Si24, with its lowest 21 atoms held, in a cell of 1.01 nm² by 25 Å, with a dipole correction. Its k-mesh is 2×2 shifted for structures and 3×3 for energies, which are extrapolated from a Gaussian smearing of 0.2 eV. Each energy had a search for lower electronic states. rev-vdW-DF2's also tested for a magnet, and the other methods have spin only where it found one. Wavenumbers are with the slab held still, so by the reduced mass the stretch of a bond to one of its atoms is too low, by up to about half where that atom is much the lighter. Reactants and products are each at their lowest found, and apart, from runs that aren't among those timed here. For a metal complex that any cycle doses, a whole silane, H2, O2, O3 and N2O, that is only among the forms in which it lands from the gas. Free molecules and solids were relaxed in rev-vdW-DF2 too, in cells and meshes of their own, and each method has one cutoff for them and the slab. Atoms count as bonded within 1.22 times the sum of their covalent radii plus 0.1 Å, and hollows of different stacking aren't told apart.", "search": "The learned potential PET-MAD began 18 scans and 40 guesses with the bonds half made, and refined the lowest, which it also tried at 24 other places. Another learned potential climbed from 32 copies of the lowest tops. DFT tried 4 of the lowest paths, and a lower one may exist. Moves between sites and conformers are taken to be faster than the step. One calculator jumped between all these structures, which is the likely cause of any warning on its trajectory's energy.", "known_errors": ["Against 15 barriers of small molecules on Ru, Rh, Ir and NiAl, derived from measurements (three are those of functionals that match molecular beams, one of them RPBE), the mean absolute error was 0.41 eV (46% of the mean size) in rev-vdW-DF2, 0.50 (55%) in r²SCAN+rVV10, 0.35 (39%) in optB88-vdW and 0.16 (18%) in RPBE. On average rev-vdW-DF2 put the 7 from the gas 0.56 eV (77%) too low, the 5 splittings on the surface 0.29 eV (31%) too low and the 3 recombinations 0.28 eV (22%) too high. In rev-vdW-DF2, 29 differences between them of over 0.2 eV (0.87 on average) were 58% off, and 86% had the right sign. So rev-vdW-DF2 missed our pass mark (0.2 eV and 25%, with differences under 50% off and 85% right in sign). RPBE met it. Trends between faces are barely tested. No measured case had a halogen, a precursor or a large ligand, or was on Mo or a silicide.", "A random 162 steps were searched again on PET-MAD alone, about three times as hard and from another seed. In rev-vdW-DF2 its top was over 0.1 eV lower (about 14% of a typical barrier) in 24, and that much higher in 11. Only 10 of the lower ones were converged saddles that lead to the products, and those were at most 0.5 eV lower.", "As a test of the program alone, VASP made r²SCAN+rVV10 single points on the same structures for 1099 steps of smaller fragments without spin. Its barriers differed from our DFT code's by a mean 0.004 eV (0.6% of their mean size), and by at most 0.03."], "outcome": "The top is a saddle that was converged on DFT's forces, with a negative curvature along its mode. DFT relaxations from its two sides gave the structures before and after it. Those could stop at 0.05 eV/Å, so either may be a shelf and no true minimum.", "top_above_the_reactants_eV": {"rev-vdW-DF2": 0.91, "r²SCAN+rVV10": 0.92, "optB88-vdW": 0.93, "RPBE": 1.13, "range": "0.22 eV, 23% of their mean size (0.02 eV without RPBE)"}, "top_above_the_free_molecule_eV": {"rev-vdW-DF2": 0.68, "r²SCAN+rVV10": 0.65, "optB88-vdW": 0.63, "RPBE": 1.23, "range": "0.60 eV, 75% of their mean size (0.05 eV without RPBE)", "signs": "agree"}, "reaction_energy_eV": {"rev-vdW-DF2": -0.82, "r²SCAN+rVV10": -0.87, "optB88-vdW": -0.74, "RPBE": -0.55, "range": "0.32 eV, 43% of their mean size (0.13 eV without RPBE)", "signs": "agree"}, "rates": {"about": "By transition-state theory, at kT/h over the highest in free energy of the top and the two sides, with no tunnelling, diffusion or count of equivalent paths. Where two fragments meet, a constant is per site, and is to be multiplied by both coverages. The adsorbate's atoms vibrate harmonically on a rigid slab, with imaginary modes and those under 50 cm⁻¹ raised to that, which understates the entropy of what is loosely bound.", "°C": [200, 300, 400], "forward": {"rev-vdW-DF2_zero_point_change_to_the_top_eV": -0.03, "rev-vdW-DF2_prefactor_over_the_top_at_300_°C_per_s": "2.0e+11", "log10_rate_constant_per_s": {"rev-vdW-DF2": [1.9, 3.6, 4.7], "r²SCAN+rVV10": [1.8, 3.5, 4.6], "optB88-vdW": [1.7, 3.4, 4.6], "RPBE": [-0.4, 1.6, 3.1], "range": [2.3, 2.0, 1.6], "range_without_RPBE": [0.2, 0.2, 0.1]}}, "backward": {"rev-vdW-DF2_zero_point_change_to_the_top_eV": 0.0, "rev-vdW-DF2_prefactor_over_the_top_at_300_°C_per_s": "7.4e+12", "log10_rate_constant_per_s": {"rev-vdW-DF2": [-5.6, -2.4, -0.1], "r²SCAN+rVV10": [-6.2, -2.9, -0.5], "optB88-vdW": [-5.0, -1.8, 0.4], "RPBE": [-5.1, -2.0, 0.3], "range": [1.2, 1.1, 0.9], "range_without_RPBE": [1.2, 1.1, 0.9]}}, "from_the_gas": {"about": "Of an ideal gas that is trapped at every collision, and then either leaves or takes this step, on 15 sites a nm².", "collisions_per_site_and_s_at_10_Pa": [8700.0, 7900.0, 7300.0], "log10_chance_per_collision": {"rev-vdW-DF2": [-11.2, -9.8, -8.8], "r²SCAN+rVV10": [-10.9, -9.5, -8.5], "optB88-vdW": [-10.7, -9.4, -8.4], "RPBE": [-17.1, -14.7, -12.9], "range": [6.4, 5.3, 4.5], "range_without_RPBE": [0.5, 0.4, 0.4]}}}, "in_rev-vdW-DF2": {"apart": {"SiHF3*": "no bond to the slab", "F*": "F to 1 Si", "SiHF2*": "Si to 2 Mo; H to 1 Mo"}, "along_the_path": {"before": {"eV_against_the_top_on_the_structures_mesh": -0.88, "parting_Si2–F5_Å": 1.59, "bonded": "no bond to the slab"}, "top": {"eV_against_the_top_on_the_structures_mesh": 0.0, "parting_Si2–F5_Å": 1.77, "bonded": "Si to 1 Si; F to 1 Mo"}, "after": {"eV_against_the_top_on_the_structures_mesh": -0.67, "parting_Si2–F5_Å": 3.66, "bonded": "Si to 1 Si; F to 2 Mo"}}, "at_the_top": {"bonds_to_the_slab_Å": {"Si2–Si(s)": [2.72], "F5–Mo(s)": [2.25]}, "own_bonds_Å": {"F1–Si2": 1.61, "Si2–H3": 1.48, "Si2–F4": 1.64, "Si2–F5": 1.77}, "bader_charge_e": -0.35, "bader_charges_e": {"F1": -0.84, "Si2": 2.84, "H3": -0.63, "F4": -0.86, "F5": -0.85}, "work_function_eV": {"clean": 4.92, "with_it": 5.57}, "d_band_centre_of_the_bonded_atoms_when_clean_eV": -0.32, "largest_move_of_a_slab_atom_Å": 0.08, "wavenumbers_cm-1": "56i 22 67 70 109 137 294 323 380 463 728 777 827 907 2211", "structure_Å": "F1 0.00 0.00 3.17; Si2 -0.68 1.23 2.39; H3 -1.93 1.70 3.02; F4 0.41 2.37 2.80; F5 -1.46 0.09 1.28; Si(s) -0.56 2.62 0.05; Mo(s) -1.09 0.22 -0.95"}}, "notes": ["SiHF3* is taken as it lands from the gas, with no full bond from its Si to the slab. A form with one may be much lower, and may be the one in which it lands on another face.", "In RPBE the reactant lies above the free molecule at this structure, so that method's rates here mean little."], "run_times": ["a search for a fragment's poses with the learned potential PET-MAD (59 atoms): 636 s on 16 vCPUs (AMD EPYC).", "a search for a step's saddles with the learned potential PET-MAD (59 atoms): 1,053 s on 16 vCPUs (AMD EPYC).", "rev-vdW-DF2 search for a saddle and its ends in our DFT code, with the learned potential PET-MAD choosing the steps, 2 runs (59 atoms): 509 to 577 s each on 16 vCPUs (AMD EPYC).", "rev-vdW-DF2 relaxation of a slab in our DFT code (54 atoms): 20 s on 16 vCPUs (AMD EPYC).", "rev-vdW-DF2 single point on a slab in our DFT code, with a search for lower electronic states, 3 runs (54 to 59 atoms): 17 to 428 s each on 16 vCPUs (AMD EPYC, Intel Xeon).", "r²SCAN+rVV10 single point on a slab in our DFT code, with a search for lower electronic states, 2 runs (54 to 59 atoms): 51 to 86 s each on 16 vCPUs (AMD EPYC).", "optB88-vdW single point on a slab in our DFT code, with a search for lower electronic states, 2 runs (54 to 59 atoms): 41 to 67 s each on 16 vCPUs (Intel Xeon).", "RPBE single point on a slab in our DFT code, with a search for lower electronic states, 2 runs (54 to 59 atoms): 18 to 41 s each on 16 vCPUs (AMD EPYC, Intel Xeon).", "searches for saddles and their ends with a learned potential, and not DFT (59 atoms): 22 s on one shared H100.", "rev-vdW-DF2 force constants of an adsorbate by finite differences in our DFT code (59 atoms): 850 s on 16 vCPUs (Intel Xeon)."]}